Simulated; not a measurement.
{"material": "amorphous SiO₂/largely crystalline HfO₂ with an oxide layer of 50% Ca and 50% Sn", "family": "dipole layers between amorphous silica and largely crystalline hafnia", "design": {"dopant": "Sn", "codopant": "Ca", "share": 50}, "added_cations_1e14_per_cm2": {"Ca": 3.63, "Sn": 3.63}, "method": "Learned potentials made this structure. NEP89 quenched the two films, and PET-MAD relaxed them, and then, with every mass set to 25 u, melted the middle of the stack at 5000 K, held it at 3200 K for 4.5 ps, cooled it to 1400 K in 9 ps and then to 100 K, and relaxed it. r²SCAN at 500 eV (PAW, Γ point, dipole correction) then relaxed it for up to 12 steps, towards 0.12 eV/Å. Atoms tagged 0 stayed where the potentials put them, and those tagged 2 moved as one body. The undoped stacks' and crystalline oxides' values were calculated beforehand in the DFT code, with the same PAW files. A threshold shift is the vacuum step of a blank, which is the same stack with a layer of HfO₂, less this stack's.", "check_against_measurements": "This method missed its check: for six elements, differences between mean shifts were 0.32 V off, where 0.25 was allowed and predicting no change gives 0.44. That supports a large change's direction, and not its size. The other quantities are unchecked. No measured shift was compared for Ca. No measured shift was compared for Sn.", "limits": "There is no silicon channel, gate metal or fixed charge, and the layer was put at the interface by hand. The potentials have no explicit long-range electrostatics. PET-MAD's energies favour large dipoles more than r²SCAN's do, so it probably exaggerates differences between layers. The slab's free faces can set its gap. The melt's height is fixed by an assumed volume for each oxide, which the added thickness mostly repeats.", "note": "This is one small glass. Its step scatters from glass to glass by 0.6 to 1.2 V, depending on the layer, so only the mean of many is a prediction. A state's shares are as the DFT code divides it among the atoms, and another division would give other shares.", "zero_of_the_shifts": "The blank only adds HfO₂ to HfO₂, which should shift nothing, yet its vacuum step lies 0.26 ± 0.05 V from that of the stack with no layer, for an unknown cause. So the zero of these shifts is unsure by about that much, and those from the blank were mostly more negative than the measured ones.", "threshold_shift_of_all_cells_V": {"mean": -0.522, "standard_error": 0.074, "cells": 123, "mean_from_the_stack_with_no_layer": -0.273}, "r2SCAN": {"vacuum_step_hafnia_less_silica_eV": 0.589, "slab_gap_eV": 2.599, "highest_filled_state_shares": {"O": 0.94, "Si": 0.01, "Hf": 0.01, "Ca": 0.02, "Sn": 0.01}, "lowest_empty_state_shares": {"O": 0.61, "Si": 0.07, "Hf": 0.01, "Ca": 0.02, "Sn": 0.29}, "threshold_shift_V": -1.605, "largest_force_left_eV_per_angstrom": 1.793, "dopants": {"Ca": {"effective_coordination_number": 4.43, "oxygen_bond_angstrom": 2.306, "share_of_its_oxygens_on_Si": 0.38, "share_of_its_oxygens_on_Hf": 0.57}, "Sn": {"effective_coordination_number": 4.71, "oxygen_bond_angstrom": 2.023, "share_of_its_oxygens_on_Si": 0.44, "share_of_its_oxygens_on_Hf": 0.44}}, "Si_O_Si_bridges": 42, "oxygens_on_one_Si": 12, "O_O_bonds": 0}, "structure_from_the_learned_potentials": {"cell_angstrom": [10.5, 10.5, 29.0], "elements": "O Si O O O Si Si Si Si O O Si O O O O Si O O O O O O Si O Si O O O O O Si O O O O Si O O Si O O Si O Si Si O O O Si Si Si Si O Si Si O Si O O O Si Si O O O O O O O O O O Hf O O O Hf Hf Hf O O O Hf O O O O Hf Hf Hf Hf O Hf Hf O O O O O Hf Hf O O O Hf Hf Hf O O O O O O O Hf O O O O O O O Hf O O Hf Hf Hf O O Hf O O O O Hf O O O O O O Hf O O O Ca Ca O O O O Sn Ca O Sn O O O Sn Sn Ca O", "tags": "10011101111111000001100011010111011110101011100001010001110100000111000122221112212121111111212211222121222122221112111221121212211122112211221211111111111111111111", "positions_angstrom": [[4.516, 0.691, 11.99], [4.524, 10.298, 5.816], [1.972, 4.996, 6.362], [3.329, 10.487, 9.852], [2.242, 4.101, 10.776], [5.274, 1.693, 10.971], [3.104, 3.962, 6.932], [0.015, 7.131, 12.227], [6.335, 7.775, 10.139], [1.126, 9.07, 9.665], [6.031, 2.741, 11.897], [1.501, 9.604, 13.409], [6.424, 0.77, 10.263], [7.382, 4.66, 10.821], [4.598, 0.019, 7.454], [3.506, 0.895, 5.153], [0.924, 6.164, 6.827], [7.426, 4.479, 6.209], [9.435, 8.549, 8.526], [0.529, 5.586, 12.42], [7.496, 8.795, 10.634], [1.912, 10.171, 6.757], [0.801, 6.593, 8.396], [9.848, 1.529, 6.16], [1.158, 8.138, 12.782], [6.055, 4.374, 11.77], [3.828, 8.836, 5.592], [7.229, 9.686, 17.791], [4.62, 3.964, 6.265], [3.053, 6.214, 12.021], [3.702, 8.666, 11.754], [0.206, 7.842, 9.294], [3.237, 8.404, 8.11], [8.03, 2.938, 14.362], [4.8, 4.759, 10.767], [4.84, 8.683, 16.398], [3.403, 10.175, 11.483], [7.57, 10.186, 7.409], [6.181, 4.883, 13.25], [2.565, 8.672, 6.636], [0.143, 10.257, 13.946], [9.697, 3.078, 6.567], [7.519, 0.184, 16.489], [5.632, 7.108, 11.435], [4.254, 7.247, 12.323], [2.15, 1.126, 6.036], [9.974, 0.565, 7.473], [9.91, 5.659, 6.443], [6.497, 2.114, 6.796], [3.647, 3.999, 9.924], [7.138, 0.727, 6.226], [7.674, 10.389, 10.826], [8.919, 4.444, 6.915], [8.658, 4.427, 8.533], [4.135, 9.626, 8.739], [7.285, 5.013, 9.245], [5.346, 8.798, 9.38], [2.055, 4.945, 12.212], [6.092, 4.233, 8.411], [1.935, 0.064, 12.077], [2.488, 2.455, 6.932], [8.942, 10.105, 8.291], [6.124, 3.7, 6.868], [1.508, 7.546, 6.153], [8.492, 1.073, 5.381], [6.964, 6.621, 9.176], [8.919, 0.305, 9.786], [10.138, 7.19, 10.663], [3.309, 4.565, 8.397], [6.03, 0.002, 5.28], [0.724, 1.404, 5.303], [4.225, 2.44, 9.942], [3.605, 2.838, 22.029], [5.356, 3.955, 22.311], [0.109, 5.365, 21.829], [5.349, 5.326, 23.78], [1.748, 6.831, 19.899], [5.394, 8.241, 18.325], [7.176, 5.691, 19.691], [7.108, 1.372, 23.42], [7.106, 0.115, 21.838], [7.256, 4.451, 18.109], [1.854, 0.076, 23.792], [5.381, 3.452, 18.216], [7.103, 8.089, 22.021], [5.143, 9.579, 19.891], [1.841, 9.494, 20.211], [0.007, 9.632, 18.244], [1.712, 8.382, 18.456], [3.42, 0.326, 19.679], [0.118, 5.586, 19.693], [1.982, 3.015, 18.444], [3.594, 5.366, 21.829], [8.613, 2.761, 18.377], [8.859, 3.954, 22.313], [8.852, 5.328, 23.781], [1.845, 1.558, 19.961], [5.398, 4.246, 20.127], [8.861, 0.076, 23.79], [5.356, 0.077, 23.793], [5.353, 9.207, 22.321], [3.552, 5.797, 19.724], [3.602, 0.114, 21.837], [3.972, 1.928, 18.551], [0.108, 2.839, 22.031], [3.599, 6.617, 23.414], [1.856, 3.956, 22.317], [0.048, 0.564, 19.699], [0.107, 0.116, 21.833], [0.102, 8.09, 22.024], [5.359, 2.519, 23.84], [1.848, 7.769, 23.844], [8.968, 4.246, 20.047], [4.345, 2.212, 14.328], [2.965, 9.958, 17.951], [3.607, 1.369, 23.42], [9.854, 5.761, 15.228], [5.376, 6.764, 19.859], [6.688, 2.03, 18.491], [1.858, 2.518, 23.847], [5.354, 7.766, 23.842], [10.457, 7.072, 18.055], [7.152, 7.221, 18.203], [7.101, 6.619, 23.409], [8.908, 6.794, 19.984], [7.098, 5.365, 21.825], [3.358, 3.776, 15.2], [8.854, 9.207, 22.317], [0.108, 1.368, 23.421], [0.717, 4.676, 17.88], [5.256, 3.789, 16.151], [8.871, 8.313, 18.585], [7.11, 2.84, 22.026], [8.849, 7.769, 23.841], [3.554, 7.326, 18.262], [1.818, 4.255, 20.183], [1.852, 9.207, 22.317], [3.601, 8.09, 22.03], [3.54, 4.518, 18.198], [6.163, 0.84, 15.832], [1.852, 5.327, 23.791], [8.857, 2.519, 23.847], [8.868, 9.437, 20.199], [0.102, 6.621, 23.414], [2.382, 3.995, 13.432], [9.146, 7.564, 13.041], [2.74, 9.536, 14.43], [3.824, 0.522, 16.052], [8.486, 4.999, 13.82], [1.635, 7.93, 16.351], [8.562, 1.329, 16.874], [0.13, 2.169, 18.304], [8.858, 1.572, 19.948], [8.894, 9.439, 13.716], [7.05, 0.355, 19.739], [8.091, 0.129, 12.352], [3.426, 7.731, 15.439], [2.399, 2.636, 16.403], [8.082, 9.532, 15.429], [2.734, 5.759, 15.578], [0.8, 6.037, 16.387], [6.221, 2.607, 14.738], [0.954, 0.595, 9.904], [4.567, 7.3, 13.877]]}, "structure_after_r2SCAN": {"cell_angstrom": [10.5, 10.5, 29.0], "elements": "O Si O O O Si Si Si Si O O Si O O O O Si O O O O O O Si O Si O O O O O Si O O O O Si O O Si O O Si O Si Si O O O Si Si Si Si O Si Si O Si O O O Si Si O O O O O O O O O O Hf O O O Hf Hf Hf O O O Hf O O O O Hf Hf Hf Hf O Hf Hf O O O O O Hf Hf O O O Hf Hf Hf O O O O O O O Hf O O O O O O O Hf O O Hf Hf Hf O O Hf O O O O Hf O O O O O O Hf O O O Ca Ca O O O O Sn Ca O Sn O O O Sn Sn Ca O", "tags": "10011101111111000001100011010111011110101011100001010001110100000111000122221112212121111111212211222121222122221112111221121212211122112211221211111111111111111111", "positions_angstrom": [[4.48, 0.747, 12.039], [4.524, 10.298, 5.816], [1.972, 4.996, 6.362], [3.35, 10.513, 9.843], [2.221, 4.265, 10.74], [5.263, 1.748, 11.036], [3.104, 3.962, 6.932], [-0.159, 7.2, 12.236], [6.341, 7.803, 10.162], [1.121, 9.083, 9.641], [6.07, 2.802, 11.943], [1.431, 9.717, 13.35], [6.402, 0.833, 10.3], [7.383, 4.678, 10.816], [4.598, 0.019, 7.454], [3.506, 0.895, 5.153], [0.924, 6.164, 6.827], [7.426, 4.479, 6.209], [9.435, 8.549, 8.526], [0.509, 5.737, 12.43], [7.472, 8.867, 10.621], [1.912, 10.171, 6.757], [0.801, 6.593, 8.396], [9.848, 1.529, 6.16], [0.963, 8.275, 12.763], [6.074, 4.445, 11.76], [3.828, 8.836, 5.592], [6.982, 10.2, 17.615], [4.62, 3.964, 6.265], [3.085, 6.287, 12.079], [3.701, 8.719, 11.748], [0.199, 7.844, 9.307], [3.237, 8.404, 8.11], [7.948, 3.901, 15.045], [4.819, 4.818, 10.749], [4.874, 9.142, 16.099], [3.383, 10.228, 11.485], [7.57, 10.186, 7.409], [6.009, 4.919, 13.272], [2.565, 8.672, 6.636], [0.126, 10.43, 13.946], [9.697, 3.078, 6.567], [7.449, 0.548, 16.264], [5.639, 7.152, 11.471], [4.27, 7.333, 12.378], [2.15, 1.126, 6.036], [9.974, 0.565, 7.473], [9.91, 5.659, 6.443], [6.497, 2.114, 6.796], [3.636, 4.062, 9.948], [7.138, 0.727, 6.226], [7.669, 10.452, 10.836], [8.919, 4.444, 6.915], [8.658, 4.427, 8.533], [4.135, 9.626, 8.739], [7.285, 5.028, 9.248], [5.342, 8.788, 9.365], [1.992, 5.092, 12.174], [6.092, 4.233, 8.411], [1.881, 0.128, 11.988], [2.488, 2.455, 6.932], [8.942, 10.105, 8.291], [6.124, 3.7, 6.868], [1.508, 7.546, 6.153], [8.492, 1.073, 5.381], [6.964, 6.636, 9.197], [8.901, 0.337, 9.765], [10.081, 7.194, 10.639], [3.309, 4.565, 8.397], [6.03, 0.002, 5.28], [0.724, 1.404, 5.303], [4.197, 2.5, 10.028], [3.478, 3.447, 21.73], [5.228, 4.564, 22.012], [-0.019, 5.974, 21.53], [5.221, 5.935, 23.48], [1.686, 7.393, 19.552], [5.32, 8.807, 18.08], [7.083, 6.244, 19.387], [6.98, 1.981, 23.121], [6.978, 0.724, 21.539], [7.167, 5.032, 17.745], [1.727, 0.685, 23.493], [5.275, 4.005, 17.946], [6.975, 8.698, 21.722], [5.043, 10.134, 19.665], [1.715, 10.05, 19.904], [-0.082, 10.143, 17.959], [1.606, 8.932, 18.167], [3.31, 0.851, 19.42], [-0.025, 6.148, 19.418], [1.86, 3.526, 18.21], [3.466, 5.975, 21.53], [8.545, 3.28, 17.927], [8.731, 4.563, 22.014], [8.724, 5.938, 23.482], [1.701, 2.083, 19.662], [5.328, 4.827, 19.809], [8.733, 0.685, 23.491], [5.228, 0.686, 23.494], [5.225, 9.816, 22.022], [3.435, 6.334, 19.4], [3.475, 0.723, 21.538], [3.943, 2.497, 18.456], [-0.02, 3.448, 21.732], [3.471, 7.226, 23.115], [1.728, 4.565, 22.018], [-0.116, 1.115, 19.391], [-0.02, 0.725, 21.534], [-0.026, 8.699, 21.725], [5.232, 3.128, 23.541], [1.72, 8.378, 23.545], [8.839, 4.843, 19.704], [4.324, 2.627, 14.237], [2.989, 10.419, 17.678], [3.479, 1.978, 23.121], [9.486, 6.736, 15.094], [5.239, 7.336, 19.544], [6.608, 2.57, 17.949], [1.731, 3.128, 23.548], [5.226, 8.375, 23.543], [10.321, 7.603, 17.826], [7.053, 7.725, 17.86], [6.973, 7.228, 23.11], [8.77, 7.401, 19.732], [6.971, 5.974, 21.526], [3.24, 4.161, 15.069], [8.726, 9.816, 22.018], [-0.02, 1.977, 23.122], [0.51, 5.172, 17.582], [5.152, 4.439, 15.908], [8.745, 8.876, 18.321], [6.982, 3.449, 21.727], [8.721, 8.378, 23.542], [3.483, 7.765, 17.768], [1.688, 4.836, 19.882], [1.724, 9.816, 22.018], [3.473, 8.699, 21.731], [3.404, 5.027, 17.899], [6.208, 1.208, 15.438], [1.725, 5.936, 23.492], [8.729, 3.128, 23.548], [8.728, 10.076, 19.877], [-0.026, 7.23, 23.115], [2.235, 4.077, 13.352], [8.917, 7.766, 12.852], [2.777, 9.691, 14.215], [3.844, 0.813, 15.675], [7.334, 6.018, 15.16], [1.499, 8.406, 16.084], [8.59, 1.583, 16.666], [0.032, 2.675, 17.967], [8.717, 2.202, 19.571], [8.907, 9.532, 13.733], [6.881, 1.035, 19.453], [8.12, 0.234, 12.34], [3.392, 7.999, 15.472], [2.346, 2.983, 16.254], [8.02, 9.709, 15.412], [2.446, 6.128, 15.337], [0.567, 6.574, 16.142], [6.185, 3.112, 14.61], [0.918, 0.616, 9.929], [4.6, 7.388, 13.939]]}, "run_times": ["melt and quench of 2 cells with the learned potential PET-MAD, 64 runs (164 atoms): 2,916 to 5,098 s each on 4 vCPUs (AMD EPYC, Intel Xeon).", "r²SCAN relaxation, 128 runs (164 atoms): 119 to 1,020 s each on 16 vCPUs (AMD EPYC, Intel Xeon).", "HSE06 single point, 2 runs (164 atoms): 821 to 843 s each on 16 vCPUs (Intel Xeon)."]}